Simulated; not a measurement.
{"property": "hyperfine couplings of a paramagnetic defect, as ESR and ENDOR would see them", "host": "α-quartz SiO₂", "formula": "SiO2", "defect": "Ga on a site of Si next to an interstitial K", "symbol": "Ga_Si–K_i", "charge": 1, "spin_S": "1/2", "method": "Every coupling is calculated by DFT, and not measured, in the plane-wave PAW program VASP 6.6.1 (a patched build), with the tensors as in Szász, Hornos, Marsman and Gali (Phys. Rev. B 88, 075202). Each is under its method's name: the screened hybrid HSE06; DD-PBE0, an unscreened hybrid with a share of 1/ε∞ = 0.417 of exact exchange (with ε∞ from r²SCAN in our DFT code); the meta-GGA r²SCAN; or the GGA PBEsol. With less exact exchange a trapped carrier tends to spread further. The cell has 144 sites, on r²SCAN's lattice from our DFT code, with the Γ point alone, a cutoff of 405 eV and the PAW files Ga_d_GW, K_sv, O and Si_GW. The starting structure and the spin came from an earlier search over sites, shapes and spins, in r²SCAN and HSE06 in our DFT code. HSE06 relaxed it at that spin, aiming at forces under 0.05 eV/Å. Each method was then made self-consistent at that one structure and spin, from HSE06's orbitals. The contact term includes VASP's perturbative term for the core's polarisation at O, which VASP finds with a GGA's potential in every method. It leaves out the frozen core's polarisation at Ga, K and Si. The calculation is scalar-relativistic, with no spin–orbit coupling, and so has no g shift and no orbital term. It has no vibrations either. Nuclear spins, moments and abundances are from EasySpin's table, after Stone (IAEA INDC(NDS)-0658 and 0650).", "lab_check": "For nuclei other than transition-metal guests' own, the method passed its check against 73 measured couplings of 45 centres: HSE06's median error in a coupling's size was 7%, with 65 within 30%. DD-PBE0's was 7%, r²SCAN's 10% and PBEsol's 19%. HSE06's median error in 16 measured quadrupole couplings' sizes was 8%, and 58 of 71 centres had the point group of their source's model. Signs weren't checked, and many of the measured values were read from abstracts or from others' tables. Another 8 measured centres have no finished calculation.", "known_error": "In tests in HSE06 on a few centres, the largest coupling of the atom with the most spin changed by up to 7% in a cell twice as large (5 centres, in SiC, AlN, Si₃N₄ and HfO₂), by up to 3% with a higher cutoff and finer grids (9 centres), and by under 1% when relaxed further (10). In the first two of those tests, weaker couplings changed by up to 11% and 6%. All of those were at the Γ point. For five more centres in smaller cells of InGaZnO₄, In₂O₃ and ZnO, three of them at a mean-value point, the higher cutoff and finer grids changed none by over 4%. In narrower gaps the spin reaches further, and the errors are larger: for Se⁺ in Si, in PBEsol, 512 sites on a mesh changed the nearest Si's coupling by about 20%, and a weaker one by over a factor of two. Each PAW file was tested on a few small radicals or free ions, against all-electron X2C in PySCF in the same functional, with the coupling's operator by our own code. Each isotope below has VASP's error in a for the worst test with s-like spin, and for the worst with pure p or d spin, whose a comes from polarisation alone, where there was such a test. Those errors are percentages of the all-electron HSE06 value, and a positive one lies on the side away from zero. With p or d spin, much of r²SCAN's and PBEsol's difference from HSE06 in a is this error in the core's treatment, so b and the atoms' spins compare the functionals more fairly. The field gradients weren't tested in that way. Quadrupole couplings of B, Zn, Ga, Ge and In may be somewhat off. Searching 61 defects again, with three times the random moves, found a lower state at 7 of their 183 stable charges (4%).", "definitions": "Couplings are for H = S·A·I, with the state's whole spin S, and include the sign of the isotope's magnetic moment. The isotropic part a is the contact term. The axial part b is half of the dipolar principal value of largest size, so an axial tensor has a + 2b along its axis and a − b across it. At g = 2, 28.0 MHz splits a line by 1 mT. Vzz is the electric field gradient's principal value of largest size, and η is |Vxx − Vyy|/|Vzz|. In the methods other than HSE06, b and Vzz are from the principal values whose axes lie nearest to HSE06's. An atom's spin is the net spin, in electrons, of all the space that is nearer to it than to any other atom, so a vacancy's is shared among its neighbours. The parts by angular momentum are those within its PAW sphere, which misses much of a diffuse orbital and can take in some of a neighbour's. Places are in Å from the defect's middle. They and the axes are in the Cartesian frame of the primitive cell below. A small v is a vacancy.", "notes": ["DD-PBE0 gathers the spin more tightly, and has a force of 1.0 eV/Å at this structure. In a host that screens so weakly HSE06 can still spread a hole too far.", "A list of an atom's neighbours stops at twelve, so more can lie within its range of lengths."], "structure_in_HSE06": {"in_words": "One K lies between the sites, with 8 O at 2.42 to 3.07 Å and 4 Si at 2.97 to 3.12 Å. One Ga lies 0.33 Å from a 4-fold site of Si, with 4 O at 1.75 to 1.93 Å. Those two atoms are 3.18 Å apart.", "atoms_as_element_x_y_z_spin": ["K 0.60 -0.73 1.28 0.00", "Ga -0.60 0.73 -1.28 -0.01", "O -1.36 1.51 -2.65 0.00", "O -1.19 -0.76 -0.50 0.00", "O 0.14 1.71 0.05 0.22", "O 1.25 0.39 -1.72 0.71", "O 2.85 0.17 1.34 0.00", "O -1.32 -2.16 1.71 0.00"]}, "spin_on_all_atoms_by_element": {"HSE06": {"Ga": -0.01, "K": 0.0, "O": 1.02, "Si": -0.01}, "DD-PBE0": {"Ga": -0.01, "K": 0.0, "O": 1.02, "Si": -0.01}, "r²SCAN": {"Ga": -0.01, "K": 0.0, "O": 1.02, "Si": -0.01}, "PBEsol": {"Ga": -0.01, "K": 0.0, "O": 1.01, "Si": -0.01}}, "isotopes": {"⁶⁹Ga": {"I": "3/2", "γ/2π_MHz/T": 10.248, "Q_barn": 0.171, "natural_abundance_percent": 60.108, "tests_on_radicals": {"with s-like spin": {"all_electron_a_in_HSE06_MHz": 1783, "VASP's_error_percent": {"HSE06": -1, "r²SCAN": -3, "PBEsol": 0}}, "with pure p spin": {"all_electron_a_in_HSE06_MHz": -310, "VASP's_error_percent": {"HSE06": 22, "r²SCAN": 31, "PBEsol": 5}}, "VASP's_error_in_b_in_HSE06_percent": -2}}, "³⁹K": {"I": "3/2", "γ/2π_MHz/T": 1.989, "Q_barn": 0.0585, "natural_abundance_percent": 93.2581, "tests_on_radicals": {"with s-like spin": {"all_electron_a_in_HSE06_MHz": 217, "VASP's_error_percent": {"HSE06": -9, "r²SCAN": -9, "PBEsol": -7}}}}, "¹⁷O": {"I": "5/2", "γ/2π_MHz/T": -5.774, "Q_barn": -0.0256, "natural_abundance_percent": 0.038, "tests_on_radicals": {"with s-like spin": {"all_electron_a_in_HSE06_MHz": -275, "VASP's_error_percent": {"HSE06": 3, "r²SCAN": 15, "PBEsol": 6}}, "with pure p spin": {"all_electron_a_in_HSE06_MHz": -58.8, "VASP's_error_percent": {"HSE06": 5, "r²SCAN": 69, "PBEsol": 19}}, "VASP's_error_in_b_in_HSE06_percent": 2}}, "²⁹Si": {"I": "1/2", "γ/2π_MHz/T": -8.465, "natural_abundance_percent": 4.6832, "tests_on_radicals": {"with s-like spin": {"all_electron_a_in_HSE06_MHz": -416, "VASP's_error_percent": {"HSE06": 1, "r²SCAN": -5, "PBEsol": 2}}, "with pure p spin": {"all_electron_a_in_HSE06_MHz": -145, "VASP's_error_percent": {"HSE06": 3, "r²SCAN": -15, "PBEsol": 8}}, "VASP's_error_in_b_in_HSE06_percent": -1}}}, "about_the_shells": "No symmetry was imposed on the runs. The approximate point group has those of the crystal's operations that keep the nearby atoms within 0.07 Å (0.2 Å in a flexible network, if its bonds match), and the main spins and their couplings within 15%, in HSE06 or on a mesh if one was run. Spins and tensors are averaged over it, since the supercell and its k-point often have less symmetry than the defect. Where they split like nuclei by more than that, the group found is too low. A shell is the nuclei of one element that lie about as far from the defect's middle and whose principal values match within about 5% of the largest, by symmetry or by chance. Its values are their mean, and its place, neighbours and axis are those of one of them. Only the defect's own atoms, those with the most spin and the most strongly coupled are given, and none that lies nearly as close to the defect's image in the next cell. The values are for one frozen structure, whose spin can be gathered on fewer atoms than ESR finds. A real centre that hops or tunnels between like distortions shows their average, and one on another of the host's sites may differ.", "approximate_point_group": "C1", "shells": [{"nucleus": "⁶⁹Ga", "count": 1, "role": "the defect's own", "place_Å": "-0.60 0.73 -1.28", "from_the_nearest_atom_with_the_most_spin_Å": 1.93, "neighbours": "4 O at 1.75 to 1.93 Å", "spin_on_each_atom": {"HSE06": -0.011, "DD-PBE0": -0.011, "r²SCAN": -0.011, "PBEsol": -0.007}, "spin_in_its_sphere_in_HSE06": {"s": -0.005, "p": -0.011}, "isotropic_a_MHz": {"HSE06": -77.9, "DD-PBE0": -77.4, "r²SCAN": -73.3, "PBEsol": -60.0}, "axial_b_MHz": {"HSE06": -1.64, "DD-PBE0": -1.7, "r²SCAN": -1.38, "PBEsol": -0.78}, "principal_values_in_HSE06_MHz": [-81.2, -77.2, -75.3], "axis_of_b_in_HSE06": "0.99 0.15 0.08", "quadrupole_coupling_eQVzz/h_MHz": {"HSE06": 52.9, "DD-PBE0": 56.9, "r²SCAN": 49.1, "PBEsol": 46.6}, "η_in_HSE06": 0.72}, {"nucleus": "³⁹K", "count": 1, "role": "the defect's own", "place_Å": "0.60 -0.73 1.28", "from_the_nearest_atom_with_the_most_spin_Å": 3.27, "neighbours": "8 O at 2.42 to 3.07 Å", "spin_on_each_atom": {"HSE06": -0.001, "DD-PBE0": -0.001, "r²SCAN": -0.001, "PBEsol": -0.001}, "isotropic_a_MHz": {"HSE06": -0.21, "DD-PBE0": -0.19, "r²SCAN": -0.28, "PBEsol": -0.22}, "axial_b_MHz": {"HSE06": 0.06, "DD-PBE0": 0.07, "r²SCAN": 0.05, "PBEsol": 0.05}, "principal_values_in_HSE06_MHz": [-0.28, -0.26, -0.09], "axis_of_b_in_HSE06": "-0.07 -0.47 0.88", "quadrupole_coupling_eQVzz/h_MHz": {"HSE06": -5.58, "DD-PBE0": -5.55, "r²SCAN": -5.64, "PBEsol": -5.38}, "η_in_HSE06": 0.33}, {"nucleus": "¹⁷O", "count": 1, "role": "the one with the most spin in HSE06", "place_Å": "1.25 0.39 -1.72", "neighbours": "1 Si at 1.69 Å and 1 Ga at 1.93 Å", "spin_on_each_atom": {"HSE06": 0.706, "DD-PBE0": 0.828, "r²SCAN": 0.608, "PBEsol": 0.507}, "spin_in_its_sphere_in_HSE06": {"s": 0.011, "p": 0.583}, "isotropic_a_MHz": {"HSE06": -46.1, "DD-PBE0": -62.7, "r²SCAN": -76.0, "PBEsol": -21.6}, "core's_part_of_a_in_HSE06_MHz": 93.4, "axial_b_MHz": {"HSE06": -111, "DD-PBE0": -128, "r²SCAN": -96.1, "PBEsol": -77.8}, "principal_values_in_HSE06_MHz": [-268, 65.1, 63.9], "axis_of_b_in_HSE06": "0.01 0.78 0.62", "quadrupole_coupling_eQVzz/h_MHz": {"HSE06": -10.7, "DD-PBE0": -13.1, "r²SCAN": -8.53, "PBEsol": -6.16}, "η_in_HSE06": 0.62}, {"nucleus": "¹⁷O", "count": 1, "place_Å": "0.14 1.71 0.05", "from_the_nearest_atom_with_the_most_spin_Å": 2.47, "neighbours": "1 Si at 1.62 Å, 1 Ga at 1.81 Å and 1 K at 2.77 Å", "spin_on_each_atom": {"HSE06": 0.217, "DD-PBE0": 0.134, "r²SCAN": 0.249, "PBEsol": 0.253}, "spin_in_its_sphere_in_HSE06": {"s": 0.005, "p": 0.191}, "isotropic_a_MHz": {"HSE06": -25.6, "DD-PBE0": -27.6, "r²SCAN": -35.8, "PBEsol": -14.5}, "core's_part_of_a_in_HSE06_MHz": 31.1, "axial_b_MHz": {"HSE06": -37.1, "DD-PBE0": -24.4, "r²SCAN": -41.2, "PBEsol": -39.9}, "principal_values_in_HSE06_MHz": [-99.8, 11.8, 11.2], "axis_of_b_in_HSE06": "0.68 -0.30 -0.67", "quadrupole_coupling_eQVzz/h_MHz": {"HSE06": 4.56, "DD-PBE0": 3.72, "r²SCAN": 4.65, "PBEsol": 4.62}, "η_in_HSE06": 0.95}, {"nucleus": "¹⁷O", "count": 1, "place_Å": "2.12 -0.12 -4.03", "from_the_nearest_atom_with_the_most_spin_Å": 2.52, "neighbours": "2 Si at 1.60 to 1.63 Å", "spin_on_each_atom": {"HSE06": 0.066, "DD-PBE0": 0.047, "r²SCAN": 0.087, "PBEsol": 0.098}, "spin_in_its_sphere_in_HSE06": {"s": 0.002, "p": 0.059}, "isotropic_a_MHz": {"HSE06": -15.5, "DD-PBE0": -17.2, "r²SCAN": -19.0, "PBEsol": -11.2}, "core's_part_of_a_in_HSE06_MHz": 9.73, "axial_b_MHz": {"HSE06": -12.1, "DD-PBE0": -9.22, "r²SCAN": -15.3, "PBEsol": -16.2}, "principal_values_in_HSE06_MHz": [-39.6, -3.44, -3.37], "axis_of_b_in_HSE06": "-0.43 -0.33 0.84", "quadrupole_coupling_eQVzz/h_MHz": {"HSE06": -4.92, "DD-PBE0": -5.21, "r²SCAN": -4.43, "PBEsol": -4.25}, "η_in_HSE06": 0.18}, {"nucleus": "²⁹Si", "count": 1, "place_Å": "2.19 1.06 -2.95", "from_the_nearest_atom_with_the_most_spin_Å": 1.69, "neighbours": "4 O at 1.59 to 1.69 Å", "spin_on_each_atom": {"HSE06": -0.008, "DD-PBE0": -0.007, "r²SCAN": -0.01, "PBEsol": -0.006}, "spin_in_its_sphere_in_HSE06": {"s": -0.003, "p": -0.007, "d": -0.001}, "isotropic_a_MHz": {"HSE06": 26.2, "DD-PBE0": 30.0, "r²SCAN": 26.2, "PBEsol": 21.7}, "axial_b_MHz": {"HSE06": -0.78, "DD-PBE0": -0.75, "r²SCAN": -0.58, "PBEsol": -0.63}, "principal_values_in_HSE06_MHz": [27.2, 26.8, 24.7], "axis_of_b_in_HSE06": "-0.49 -0.55 0.68"}, {"nucleus": "²⁹Si", "count": 1, "place_Å": "0.86 3.07 0.54", "from_the_nearest_atom_with_the_most_spin_Å": 3.53, "neighbours": "4 O at 1.60 to 1.62 Å", "spin_on_each_atom": {"HSE06": 0.0, "DD-PBE0": -0.001, "r²SCAN": -0.001, "PBEsol": 0.0}, "spin_in_its_sphere_in_HSE06": {"s": -0.001, "p": -0.001, "d": 0.001}, "isotropic_a_MHz": {"HSE06": 8.07, "DD-PBE0": 5.78, "r²SCAN": 10.4, "PBEsol": 9.6}, "axial_b_MHz": {"HSE06": -0.43, "DD-PBE0": -0.32, "r²SCAN": -0.35, "PBEsol": -0.34}, "principal_values_in_HSE06_MHz": [8.9, 8.12, 7.2]}, {"nucleus": "²⁹Si", "count": 1, "place_Å": "3.10 -1.20 -4.75", "from_the_nearest_atom_with_the_most_spin_Å": 3.89, "neighbours": "4 O at 1.59 to 1.63 Å", "spin_on_each_atom": {"HSE06": 0.001, "DD-PBE0": 0.001, "r²SCAN": 0.0, "PBEsol": 0.0}, "spin_in_its_sphere_in_HSE06": {"d": 0.001}, "isotropic_a_MHz": {"HSE06": 1.76, "DD-PBE0": 0.72, "r²SCAN": 3.73, "PBEsol": 4.04}, "axial_b_MHz": {"HSE06": -0.49, "DD-PBE0": -0.46, "r²SCAN": -0.48, "PBEsol": -0.49}, "principal_values_in_HSE06_MHz": [2.33, 2.19, 0.78], "axis_of_b_in_HSE06": "-0.55 0.72 0.43"}], "agreement_between_methods": {"about": "Each is against HSE06. The overlap is 1 − Σ|s − s′|/Σ(|s| + |s′|) over all atoms, and is 1 where their spins are the same. The counts and the mean are over the shells above that have a principal value of 5 MHz or more in HSE06, and the mean is of the changes' sizes, in the principal value whose axis lies nearest to that of HSE06's largest.", "DD-PBE0": {"overlap_of_the_atoms'_spins": 0.88, "shells_with_the_same_sign_of_a": "6 of 6", "same_strongest_shell": true, "mean_change_in_the_largest_principal_value_percent": 16}, "r²SCAN": {"overlap_of_the_atoms'_spins": 0.9, "shells_with_the_same_sign_of_a": "6 of 6", "same_strongest_shell": true, "mean_change_in_the_largest_principal_value_percent": 13}, "PBEsol": {"overlap_of_the_atoms'_spins": 0.81, "shells_with_the_same_sign_of_a": "6 of 6", "same_strongest_shell": true, "mean_change_in_the_largest_principal_value_percent": 19}}, "host_crystal": {"space_group": "P3_221", "primitive_cell_Å": ["4.9192 0.0000 0.0000", "-2.4596 4.2602 0.0000", "0.0000 0.0000 5.4160"], "supercell_matrix": [[-2, 1, 0], [-2, -3, 0], [2, 1, 2]], "nearest_image_Å": 13}, "run_times": ["a rough start in PBEsol or PBEsol+U, an HSE06 relaxation, and the couplings in HSE06 and then in the three other methods, in VASP (145 atoms): 4,286 s on 16 vCPUs (AMD EPYC)."]}